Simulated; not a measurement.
{"title": "Later ligand exchange, on amorphous SiO₂ with 4.1 OH per nm²: first WF₆ binds at O–H and loses F as HF; then the grafted group loses F as HF to another O–H; and in this step the grafted group loses F as HF to another O–H", "sort": "later ligand exchange", "process": "Steps of this sort occur in a precursor's half-cycle of atomic layer deposition. These molecules and this surface are one of many combinations that were calculated for comparison, and need not be a working process.", "equation": "O–H* + (O)₂WF₄* → (O)₃WF₃* + HF", "notation": "A star marks what is bound to the surface. The atoms before a grafted atom count the surface's hydrogens that its ligands have taken, and it may be bonded to more.", "surface": "amorphous SiO₂ with 4.1 OH per nm², carrying the product of O–H* + WF₆ → O–WF₅* + HF, and then of O–H* + O–WF₅* → (O)₂WF₄* + HF. Its W atom is bonded to two O of the face's own", "molecules": ["WF₆, tungsten hexafluoride", "HF, hydrogen fluoride"], "series": [{"series": "on several surfaces: first WF₆ binds at X–H and loses F as HF; then the grafted group loses F as HF to another X–H; and in this step the grafted group loses F as HF to another X–H", "what_changes": "the surface", "here": "amorphous SiO₂ with 4.1 OH per nm²"}, {"series": "on amorphous SiO₂ with 4.1 OH per nm²: first MF₆ binds at O–H and loses F as HF; then the grafted group loses F as HF to another O–H; and in this step the grafted group loses F as HF to another O–H", "what_changes": "the central atom M", "here": "W"}, {"series": "on amorphous SiO₂ with 4.1 OH per nm²: WF₆ loses one F after another, the first as it arrives from the gas", "what_changes": "the number of ligands already lost", "here": 2}], "method": {"slab": "The slab was cut from a glass that the learned potential PET-MAD-S 1.6 quenched from the melt, and that r²SCAN+rVV10 relaxed to zero stress. Its lower part is held, and the cut bonds there are capped with H or OH. That potential chose which silanols to condense, and annealed the top, and r²SCAN+rVV10 then chose among several forms. This is one patch of 1.5 nm² of one glass, whose sites differ from each other and from other patches'. It has strained small rings, and hollows about 5 Å deep. The first exchange was kept to silanols with another Si's within 3.2 Å, so that a second is in reach. For this record DFT relaxed all but the 34 held atoms of the slab's 104 (WSi₂₉H₁₀O₆₀F₄), in a periodic cell of 12.05 by 12.04 Å at 91° (1.45 nm²) that is 25 Å high.", "dft": "Plane-wave PAW DFT in our DFT code, with a cutoff of 570 eV (around which the plane waves fade out), the Γ point alone, Gaussian smearing of 0.01 eV and a dipole correction. Each gas is one molecule in a box, at the same cutoff. Structures were converged on r²SCAN+rVV10's own forces, to 0.03 eV/Å unless a doubt says otherwise, by our optimiser, in which a learned potential only chooses the next point. Each energy is then a single point with a search for lower electronic states, magnetic ones included. The values in HSE06-D3(BJ), rev-vdW-DF2, RPBE and ωB97M-V are such single points on r²SCAN+rVV10's structures, and not those methods' own minima or saddles. RPBE has no dispersion term, so can put a state that dispersion binds, as it does a large adsorbed molecule, far too high.", "search": "Paths were searched with the potential PET-MAD (PET-MAD-S 1.6, learned from r²SCAN without spin), with D3(BJ) added. From 12 choices of reacting atoms it relaxed 210 poses with the bonds half made, tried to climb from 33 of them to saddles, and drove the bonds from 20 other starts, and found 38 paths, repeats included. The choices were of these sorts: at an OH bonded to one Si, with that group's own hydrogen; at an OH bonded to one Si, with the proton of a neighbour, an OH bonded to one Si. A second learned potential made 159 further searches for saddles. The path that is given began as the second potential's proposal. 9 of the lowest paths were then tried in DFT. The record gives one that runs downhill from the gas if there is one, and otherwise the lowest, preferring those without side reactions. Each saddle has a negative curvature in DFT, and was followed down on both sides. A lower path, or another reaction altogether, may exist.", "zero_point_terms": "They are harmonic, from the vibrations of 10 atoms at and around the reacting bonds, with all the others held. Each is for r²SCAN+rVV10's own states, and needn't suit a method whose value is between others.", "warnings": "The optimiser's points go through the program's interface for dynamics, which can warn of a trajectory's energy whenever the search jumps to an unrelated structure. A real change of electronic state at a given structure shows against its single point, and is then listed as a doubt."}, "known_errors": ["This sort of step missed our check against measurements. Against 4 measured apparent activation energies, of silanes with silica's OH and of water with Al–CH₃, with zero-point terms added, r²SCAN+rVV10 was off by 0.27 eV on average (31% of their mean size), and too low in 2. On the same structures the error was 0.26 eV (30%) in HSE06-D3(BJ), 0.28 eV (33%) in rev-vdW-DF2, 0.48 eV (56%) in RPBE. Of 5 differences over 0.3 eV between those cases, r²SCAN+rVV10 had the right sign in 3, and was off by 0.45 eV (55%) on average. One reference was measured in supercritical CO₂, and one is our slope through two measured rates. No barrier of a metal precursor, or on a nitride, was checked. As a rough test of energies, one molecule's ligand exchanges in r²SCAN+rVV10 released this share of a whole cycle's measured heat, which includes the film's condensation: 72% for Al₂O₃.", "In 97 random steps of this kind, searched with one potential, a second search with twice the tries found a path more than 0.1 eV lower, or one with no barrier, in 16, where barriers averaged 0.9 eV. Three slower ones hadn't ended, and neither search can find a mechanism that wasn't among its routes.", "On our structures, mostly of non-metals, VASP's single points repeated 133 of r²SCAN+rVV10's barriers to 0.008 eV on average (1% of their mean size), and 159 reaction energies to 0.012 eV (1%). A finer k-mesh moved such values by under 0.01 eV on average (under 1%), and by 0.17 eV at most.", "Energies are electronic ones, extrapolated to no smearing, with no zero-point, thermal or entropy terms and no spin–orbit coupling. They hold for this slab and coverage, and the slab's size wasn't varied for this case."], "doubts": ["Some of these results are doubtful; see the notes after them."], "reacting_bonds": {"site_and_mechanism": "at an OH bonded to one Si, with that group's own hydrogen", "bonds_to_form": ["H96–F101", "W100–O95"], "bonds_to_break": ["O95–H96"], "bonds_free_to_break_or_stay": ["W100–F101"]}, "outcome": "One saddle was found on the path.", "values": [{"quantity": "barrier", "definition": "The energy of the saddle less that of the surface before the step. The path itself starts 0.49 eV above the latter, and no barrier between those two was calculated.", "eV": {"r²SCAN+rVV10": 1.98, "HSE06-D3(BJ)": 2.14, "rev-vdW-DF2": 2.04, "RPBE": 2.46, "ωB97M-V": 1.97}, "agreement": "The slab's 4 methods with dispersion span 0.17 eV, or 9% of r²SCAN+rVV10's value.", "zero_point_term_to_add_eV": {"r²SCAN+rVV10": -0.03}}, {"quantity": "reverse barrier", "definition": "The energy of the saddle less that of the path's end.", "eV": {"r²SCAN+rVV10": 0.07, "HSE06-D3(BJ)": 0.09, "rev-vdW-DF2": 0.08, "RPBE": 0.09, "ωB97M-V": 0.05}, "agreement": "The slab's 4 methods with dispersion span 0.04 eV.", "zero_point_term_to_add_eV": {"r²SCAN+rVV10": -0.03}}, {"quantity": "reaction energy", "definition": "The energy of the products apart less that of the surface before the step. It's negative where the step releases energy. The surface after was relaxed from this path's end, and may not be in its lowest form.", "eV": {"r²SCAN+rVV10": 1.15, "HSE06-D3(BJ)": 1.09, "rev-vdW-DF2": 1.06, "RPBE": 1.02, "ωB97M-V": 1.08}, "agreement": "The slab's 4 methods with dispersion agree on the sign, and span 0.09 eV, or 8% of r²SCAN+rVV10's value. RPBE, without dispersion, has the same sign as r²SCAN+rVV10.", "zero_point_term_to_add_eV": {"r²SCAN+rVV10": -0.11}}, {"quantity": "reaction energy before anything leaves", "definition": "The energy of the path's end less that of the surface before the step.", "eV": {"r²SCAN+rVV10": 1.91, "HSE06-D3(BJ)": 2.05, "rev-vdW-DF2": 1.96, "RPBE": 2.36, "ωB97M-V": 1.92}, "agreement": "The slab's 4 methods with dispersion agree on the sign, and span 0.14 eV, or 7% of r²SCAN+rVV10's value. RPBE, without dispersion, has the same sign as r²SCAN+rVV10.", "zero_point_term_to_add_eV": {"r²SCAN+rVV10": 0.0}}, {"quantity": "desorption energy of what leaves", "definition": "The energy of the products apart less that of the path's end. It includes the surface's relaxation afterwards, and no barrier to it was searched for.", "eV": {"r²SCAN+rVV10": -0.76, "HSE06-D3(BJ)": -0.96, "rev-vdW-DF2": -0.9, "RPBE": -1.34, "ωB97M-V": -0.85}, "agreement": "The slab's 4 methods with dispersion agree on the sign, and span 0.20 eV, or 26% of r²SCAN+rVV10's value. RPBE, without dispersion, has the same sign as r²SCAN+rVV10.", "zero_point_term_to_add_eV": {"r²SCAN+rVV10": -0.1}}], "rate_constants": {"about": "log₁₀ of rates in s⁻¹ over one saddle at one site, by harmonic transition-state theory. Each takes its method's energies, and r²SCAN+rVV10's quantum vibrations of the atoms that the zero-point terms cover, with those under 50 cm⁻¹ raised to that. The spread is that of the methods with dispersion. It isn't the whole error, since tunnelling, other paths, anharmonic motion and the other atoms' entropy are left out. None is given where a barrier is too low for the theory, or from a molecule that the method binds by under 3kT. They haven't been checked against measurements, and aren't rates of growth or etching.", "tables": [{"of": "From the surface before the step over the saddle.", "rates": [{"celsius": 100, "log10_per_second": {"r²SCAN+rVV10": -14.5, "HSE06-D3(BJ)": -16.7, "rev-vdW-DF2": -15.3, "RPBE": -20.9, "ωB97M-V": -14.3}, "spread_in_decades": 2.4}, {"celsius": 200, "log10_per_second": {"r²SCAN+rVV10": -8.9, "HSE06-D3(BJ)": -10.6, "rev-vdW-DF2": -9.5, "RPBE": -14.0, "ωB97M-V": -8.8}, "spread_in_decades": 1.8}, {"celsius": 300, "log10_per_second": {"r²SCAN+rVV10": -5.3, "HSE06-D3(BJ)": -6.7, "rev-vdW-DF2": -5.8, "RPBE": -9.5, "ωB97M-V": -5.2}, "spread_in_decades": 1.5}, {"celsius": 400, "log10_per_second": {"r²SCAN+rVV10": -2.8, "HSE06-D3(BJ)": -4.0, "rev-vdW-DF2": -3.2, "RPBE": -6.3, "ωB97M-V": -2.7}, "spread_in_decades": 1.3}]}]}, "notes": ["A separate search over sites and conformers found no product of this equation alone that lies more than 0.05 eV below this path's.", "HSE06-D3(BJ)'s values are less sure, since the program warned of the surface before the step (dispersion reference change)."], "states": {"about": "All of these are r²SCAN+rVV10's, unless a key names another method. An atom's number is its place in the cell, and a bonded neighbour is any atom within about 1.3 times the sum of the covalent radii, which at a saddle can be a mere contact. Energies count from the surface before the step, with any arriving gas far away. An imaginary wavenumber is from DFT's curvature along a direction that the optimiser's model gave, so its size is a lower limit. Stiff vibrations are the harmonic ones above 1300 cm⁻¹, of the atoms around the reacting bonds alone. A slab's gap and edges are those of the whole thin slab at its k-points, surface states and underside included, so they aren't the material's own. Where a molecule has no bound empty level, its LUMO is a state of its box. The dipole is the whole cell's, and is positive where its positive end is on top.", "in_order": [{"state": "the surface before the step", "is": "a minimum", "energy_eV": 0.0, "lengths_Å": {"H96–F101": 6.52, "W100–O95": 4.41, "O95–H96": 0.96, "W100–F101": 1.87}, "stiff_vibrations_per_cm": [3834], "bonded_neighbours_Å": {"O95": "H96 0.96, Si72 1.64", "H96": "O95 0.96", "W100": "F102 1.84, F104 1.84, F101 1.87, F103 1.89, O99 1.87, O92 1.88", "F101": "W100 1.87"}, "bader_charges_e": {"O95": -1.42, "H96": 0.62, "W100": 3.4, "F101": -0.63}, "gap_eV": {"r²SCAN+rVV10": 3.51, "HSE06-D3(BJ)": 4.75}, "band_edges_from_the_vacuum_eV": {"r²SCAN+rVV10": {"highest_filled": -8.42, "lowest_empty": -4.91}, "HSE06-D3(BJ)": {"highest_filled": -9.36, "lowest_empty": -4.6}}, "dipole_e_Å": -0.65}, {"state": "the path's start", "is": "a minimum", "energy_eV": 0.49, "lengths_Å": {"H96–F101": 3.08, "W100–O95": 3.14, "O95–H96": 0.97, "W100–F101": 1.87}}, {"state": "the saddle", "is": "a saddle", "energy_eV": 1.98, "lengths_Å": {"H96–F101": 0.95, "W100–O95": 2.1, "O95–H96": 1.94, "W100–F101": 2.26}, "angles_deg": {"O95–H96–F101": 112, "W100–F101–H96": 99, "H96–O95–W100": 79, "F101–W100–O95": 69}, "imaginary_wavenumber_per_cm": 211, "stiff_vibrations_per_cm": [3510], "bonded_neighbours_Å": {"O95": "Si72 1.66, W100 2.10", "H96": "F101 0.95", "W100": "F104 1.84, F102 1.86, F103 1.90, F101 2.26, O99 1.87, O92 1.88, O95 2.10", "F101": "H96 0.95, W100 2.26"}, "bader_charges_e": {"O95": -1.46, "H96": 0.75, "W100": 3.34, "F101": -0.74}, "gap_eV": {"r²SCAN+rVV10": 3.57, "HSE06-D3(BJ)": 4.79}, "dipole_e_Å": -0.92}, {"state": "the path's end", "is": "a minimum", "energy_eV": 1.91, "lengths_Å": {"H96–F101": 0.98, "W100–O95": 2.03, "O95–H96": 2.42, "W100–F101": 2.26}, "stiff_vibrations_per_cm": [2836], "bonded_neighbours_Å": {"O95": "Si72 1.66, W100 2.03", "H96": "F101 0.98", "W100": "F104 1.85, F102 1.86, F103 1.90, F101 2.26, O92 1.88, O99 1.90, O95 2.03", "F101": "H96 0.98, W100 2.26"}, "bader_charges_e": {"O95": -1.44, "H96": 0.73, "W100": 3.35, "F101": -0.74}, "gap_eV": {"r²SCAN+rVV10": 3.65, "HSE06-D3(BJ)": 4.87}, "dipole_e_Å": -0.96}, {"state": "the surface after the step", "is": "a minimum", "lengths_Å": {"W100–O95": 1.91}, "bonded_neighbours_Å": {"O95": "Si72 1.70, W100 1.91", "W100": "F104 1.84, F102 1.86, F103 1.88, O99 1.88, O92 1.90, O95 1.91"}, "bader_charges_e": {"O95": -1.36, "W100": 3.35}, "gap_eV": {"r²SCAN+rVV10": 3.69, "HSE06-D3(BJ)": 4.88}, "band_edges_from_the_vacuum_eV": {"r²SCAN+rVV10": {"highest_filled": -8.64, "lowest_empty": -4.95}, "HSE06-D3(BJ)": {"highest_filled": -9.57, "lowest_empty": -4.7}}, "dipole_e_Å": -0.76}, {"state": "the leaving gas", "is": "a molecule of HF", "lengths_Å": {"H96–F101": 0.92}, "stiff_vibrations_per_cm": [4092], "bonded_neighbours_Å": {"H96": "F101 0.92", "F101": "H96 0.92"}, "bader_charges_e": {"H96": 0.72, "F101": -0.72}, "homo_lumo_gap_eV": {"r²SCAN+rVV10": 9.74, "HSE06-D3(BJ)": 10.74}}]}, "structures": {"about": "Positions in Å of the reacting groups and the atoms that hold them, with the vacuum along +z. The slab is periodic in its plane, so two bonded atoms may be printed a cell apart. The minima and saddles are r²SCAN+rVV10's.", "the path's start": "Si72 8.62 5.65 14.55; O92 11.25 1.51 15.76; O95 9.40 4.23 14.34; H96 9.32 3.95 13.42; O99 11.70 5.13 16.01; W100 11.75 3.27 16.20; F101 12.19 3.38 14.38; F102 13.56 2.96 16.33; F103 9.95 3.42 16.76; F104 11.99 3.19 18.03", "the saddle": "Si72 8.74 5.57 14.56; O92 10.81 1.82 15.79; O95 9.73 4.24 14.76; H96 11.39 4.09 13.78; O99 11.55 5.41 16.11; W100 11.03 3.62 16.29; F101 12.06 3.62 14.28; F102 12.83 3.17 16.42; F103 9.32 3.59 17.11; F104 11.33 3.68 18.10", "the path's end": "Si72 8.71 5.60 14.59; O92 10.83 1.80 15.77; O95 9.64 4.25 14.88; H96 11.82 4.50 13.86; O99 11.52 5.41 16.14; W100 10.96 3.60 16.29; F101 12.02 3.64 14.29; F102 12.76 3.17 16.46; F103 9.28 3.35 17.14; F104 11.25 3.81 18.10"}, "notes_on_the_results": {"doubts": ["The path's start lies 0.49 eV above the surface before the step. No path up to it was converged, so a higher saddle may lie there.", "The products apart lie below the path's end, so the surface or the molecule has rearranged, and the desorption energy is no plain binding energy.", "The step draws O92 and O95, which are to hold W100, from 5.2 to 2.9 Å apart. Its energies include any strain of that, and may be far lower at a closer pair."]}, "run_times": ["search for the lowest product with the learned potential PET-MAD and D3(BJ), 3 runs (104 to 108 atoms): 641 to 947 s each on 16 vCPUs (AMD EPYC).", "first guesses at the step's saddles with the learned potential PET-MAD and D3(BJ), 3 runs (104 to 108 atoms): 367 to 918 s each on 16 vCPUs (AMD EPYC, Intel Xeon).", "relaxations with a learned potential, and not DFT, 3 runs (102 to 106 atoms): 14 to 77 s each on one shared H100.", "checks of the proposed structures with the learned potential PET-MAD and D3(BJ), 4 runs (104 to 108 atoms): 38 to 232 s each on 8 vCPUs (AMD EPYC, Intel Xeon).", "r²SCAN+rVV10 relaxation in our DFT code, with the learned potential PET-MAD choosing the steps, 16 runs (101 to 106 atoms): 30 to 265 s each on 16 vCPUs (AMD EPYC, Intel Xeon).", "r²SCAN+rVV10 single point in our DFT code, with a search for lower electronic states, 19 runs (101 to 106 atoms): 50 to 213 s each on 16 vCPUs (AMD EPYC, Intel Xeon).", "r²SCAN+rVV10 relaxation of a molecule in our DFT code, with the learned potential PET-MAD choosing the steps, 2 runs (2 to 7 atoms): 19 to 52 s each on 8 vCPUs (AMD EPYC, Intel Xeon).", "r²SCAN+rVV10 single point of a molecule in our DFT code, with a search for lower electronic states, 2 runs (2 to 7 atoms): 20 to 31 s each on 8 vCPUs (AMD EPYC).", "search for the step's paths with the learned potential PET-MAD and D3(BJ) (104 atoms): 8,912 s on 16 vCPUs (AMD EPYC).", "searches for saddles and their ends with a learned potential, and not DFT, 3 runs (104 atoms): 33 to 245 s each on one shared H100.", "turning groups about their bonds, with no energies: 2 s on 4 vCPUs (Intel Xeon).", "r²SCAN+rVV10 search for saddles and their ends in our DFT code, with the learned potential PET-MAD choosing the steps (104 atoms): 2,939 s on 16 vCPUs (Intel Xeon).", "rev-vdW-DF2 single point of a molecule in our DFT code, with a search for lower electronic states (2 atoms): 35 s on 8 vCPUs (Intel Xeon).", "RPBE single point of a molecule in our DFT code, with a search for lower electronic states (2 atoms): 20 s on 8 vCPUs (Intel Xeon).", "HSE06-D3(BJ) single point of a molecule in our DFT code, with a search for lower electronic states (2 atoms): 33 s on 8 vCPUs (Intel Xeon).", "ωB97M-V single point of a molecule in our DFT code, with a search for lower electronic states (2 atoms): 127 s on 8 vCPUs (Intel Xeon).", "rev-vdW-DF2 single point in our DFT code, with a search for lower electronic states (104 atoms): 76 s on 16 vCPUs (Intel Xeon).", "RPBE single point in our DFT code, with a search for lower electronic states (104 atoms): 102 s on 16 vCPUs (Intel Xeon).", "HSE06-D3(BJ) single point in our DFT code, with a search for lower electronic states (104 atoms): 15 s on one H100.", "ωB97M-V single point in our DFT code, with a search for lower electronic states (104 atoms): 37 s on one H100.", "rev-vdW-DF2 single points on 3 structures in our DFT code, with a search for lower electronic states (104 atoms): 150 s on 16 vCPUs (Intel Xeon).", "RPBE single points on 3 structures in our DFT code, with a search for lower electronic states (104 atoms): 66 s on 16 vCPUs (AMD EPYC).", "HSE06-D3(BJ) single points on 3 structures in our DFT code, with a search for lower electronic states (104 atoms): 37 s on one H100.", "ωB97M-V single points on 3 structures in our DFT code, with a search for lower electronic states (104 atoms): 67 s on one H100.", "r²SCAN+rVV10 force constants by finite differences in our DFT code, 4 runs (102 to 104 atoms): 687 to 1,051 s each on 16 vCPUs (AMD EPYC, Intel Xeon, Intel Xeon 6975P-C).", "r²SCAN+rVV10 force constants by finite differences in our DFT code (2 atoms): 106 s on 8 vCPUs (Intel Xeon)."]}